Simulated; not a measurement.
{"formula": "CuAuF5", "space_group": "C2/c", "property": "Mössbauer parameters", "of": {"nucleus": "197Au"}, "method": {"name": "r²SCAN+rVV10", "program": "dft", "known_error": "Those of linear gold(I) were 11 to 38% too small, and those of square-planar gold(III) up to 1.9 mm/s off, most of all where the measured one is near zero. These runs use the DFT code's usual PAW data, as the ground state did."}, "notes": ["The hyperfine field rests on the calculated magnetic order, leaves out its orbital and dipolar parts, which can be as large, and isn't given as a value. It has hardly been tested at this nucleus, and may be several times off.", "Spin–orbit coupling is left out, which can move the gradients at and beside Au. In our tests it moved some heavy elements' by next to nothing, and Bi's in Bi₂Se₃ by over half.", "The gradients are those of the magnetic state, whose order, uneven filling of the orbitals or slight distortion can give a site a gradient or an asymmetry that the structure's symmetry forbids.", "The remaining notes are on the crystal's structure and ground state.", "In our tests on five chlorides and bromides, the gap in r²SCAN with a U was up to 1.5 eV too narrow. We have tested no fluoride, whose gap may be several eV too narrow.", "With spin–orbit coupling a gap in r²SCAN+U+rVV10 is usually too narrow, so it needn't be nearer the real one than the gap without.", "r²SCAN+U+rVV10 can choose the wrong magnetic order, or give one to a crystal that really has none.", "Where Cu is beyond divalent, the gap and the moments can be false: r²SCAN with a U gave both to LaCuO₃, whose films are paramagnetic metals (Wang et al., arXiv:2504.07369, 2025)."], "caution": "The crystal's structure or ground state is in some doubt; see the notes after the results.", "values": {"sites": {"Au": {"isomer_shift_mm_per_s": null, "quadrupole_splitting_mm_per_s": -2.76, "Vzz_1e21_V_per_m2": -25.6, "asymmetry": 0.3, "Vzz_axis": "at 90° to its shortest bond (to F)", "contact_hyperfine_field_T": null}}}, "structure": {"cell": {"a": 6.682, "b": 7.925, "c": 6.889, "beta": 93.05}, "sites": [["Cu", "4a", 0, 0, 0], ["Au", "4e", 0, 0.3796, 0.25], ["F", "4e", 0, 0.8995, 0.25], ["F", "8f", 0.1287, 0.1936, 0.3918], ["F", "8f", 0.1523, 0.4491, 0.8938]], "relaxed_in": "r²SCAN+U+rVV10 (U = 3 eV on Cu)", "starting_structure": "a calculated one from the Alexandria database"}, "ground_state": {"method": "r²SCAN+U+rVV10", "program": "dft", "energy_above_hull_meV_per_atom": 64, "magnetic_order": "antiferromagnetic"}, "notes_on_the_results": {"notes": ["The parameters are for atoms at rest. Velocities are for the γ ray of 77.3 keV. They are calculated without the U, on the structure and in the magnetic order that r²SCAN+U+rVV10 gave. The splitting has the sign of eQVzz, for the ground level's tabulated quadrupole moment Q of +547 mb (Stone, IAEA, INDC(NDS)-0833, 2021).", "At Au the isomer shift comes out as −1.11 mm/s.", "At Au the calculation gives a contact hyperfine field of zero.", "By Löwdin's projections in the DFT code, Au's d orbitals hold 8.83 electrons, and dxy + dx²−y² − (dxz + dyz)/2 − dz² is −0.90, with z along the axis of Vzz. These counts move charge from anions to cations, so they compare only between sites with like neighbours, and to about 0.03 electron. A positive imbalance makes Vzz more positive, but uneven p orbitals, which aren't counted, often outweigh it.", "The isomer shift is against a source in Pt, from the density at the nucleus by a straight line that is fitted to the measured shifts of 12 sites. It misses those by nearly a fifth of their range, so the shift isn't given as a value.", "The remaining notes are on the crystal's structure and ground state.", "Another structure of this formula, a measured one (COD 1510115) in space group P-1, lies 57 meV per atom below the crystal.", "The electrons with a U may settle in several states, and this is the lowest that a search found in this cell."]}, "run_times": {"this_property": ["r²SCAN+rVV10 single point with electric field gradients (14 atoms, 216 k-points, spin-polarised): 3.9 min on 4 vCPUs (Intel Xeon).", "r²SCAN+rVV10 single point, 3 runs (14 atoms, spin-polarised): from 19 s (60 k-points) to 47 s (216 k-points) on 16 vCPUs (AMD EPYC), summing to 1.9 min.", "Together these used 45 vCPU-minutes."]}}